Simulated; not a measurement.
{"film": "CoSi2", "face": "CoSi₂(110)", "precursor": "CoCl2", "co_reactants": ["Si2H6"], "about": "A calculated cycle of thermal atomic layer deposition (ALD), in growth on one face of the film itself, so it says nothing of nucleation on another material. Its values are calculated, and use a measurement only where they say so. The precursor and the process may never have been tried, and volatility wasn't calculated. * marks an adsorbed species, (g) a gas and (s) a solid. Formulas show which atoms are joined, and no multiple bonds.", "caveat": "In rev-vdW-DF2's tests of this slab with Cl, CO and an adatom, a finer k-mesh than the energies' moved an energy of adsorption by up to 0.03 eV (1.8%), a wider cell (where the site was the same) by 0.02 eV (1.3%), and more held layers by 0.03 eV (1.8%), where the percentages are of those energies' mean size.", "series": ["Thermal ALD on CoSi₂(110) with Si2H6, in which the metal's precursor changes", "Thermal ALD on CoSi₂(110) from CoCl2, in which the co-reactant changes", "Thermal ALD from CoCl2 and Si2H6, in which the film or its face changes"], "conditions": "CoCl2 at 10 Pa for 2 s, then Si2H6 at 100 Pa for 10 s, each followed by 5 s in vacuum. Single CoCl2 units are in equilibrium with larger molecules, which are taken to land as such units with no barrier.", "method": {"slab": "The slab was cut from the crystal at rev-vdW-DF2's lattice (a = 5.349 Å), and is 7.6 Å thick, with its lowest 60% of atoms held and Co and Si outermost. In rev-vdW-DF2 its surface energy is 16% above that of the lowest face that was tried, (111), at chemical potentials midway between those of the film's equilibria with its two neighbouring solids.", "dft": "Plane-wave PAW DFT in our DFT code. Each adsorbed fragment and each step was calculated alone on a slab about 11 to 14 Å wide. Learned potentials proposed poses and paths, and rev-vdW-DF2 gave the structures and the adsorbates' harmonic vibrations. r²SCAN+rVV10, optB88-vdW and RPBE are single points on those. optB88-vdW is close kin to rev-vdW-DF2, so their agreement shows little. RPBE has no dispersion, and can leave a molecule unbound on those structures, which acts as a false barrier to its landing, so its kinetics means little for bulky precursors.", "network": "The steps were listed by rule: the loss of each ligand, the scissions of small fragments, chosen transfers of H and of ligands, and the ways to volatile products. A step outside that list may be faster. A metal complex or silane that any of our cycles doses is taken only in the pose in which it lands, even where a step makes it on the face. Some have a form that is lower by 0.2 to about 2 eV, so such a step can be far too slow.", "rates": "Harmonic transition-state theory, on the adsorbates' own modes less a saddle's lowest, with those under 50 cm⁻¹ raised to that, and ideal gases with their full entropy. There's no tunnelling, and equivalent paths count once. Diffusion and a molecule's landing in its adsorbed state are assumed to have no barrier. An atom joins or leaves a solid, with no barrier, as a bare adatom. On a flat face a lone one usually lies well above the solid, so the last ligand may leave more easily at a real step or island. A metal atom can also do so with one of the face's O, as at a kink, and in a further run with one halogen. Either can give etching, which may or may not be real. Where DFT's layers of a compound film's own elements, or of Al or Zn, gather into islands, atoms also pass straight between those and the solids, which can speed etching as well as growth, though a step's values are a lone adatom's. Other atoms first have to leave theirs.", "simulation": "Our own mean-field rate equations, with 15 sites a nm² and nothing fitted to measurements, ran from the clean face for up to 100 cycles. Residues can go on building up for thousands, so even a growth that isn't marked as still changing may later fall, or stop. By-products never return, one with a metal, Si or B but no C or H leaves no faster than its vapour pressure in that functional allows (where it isn't also a reactant, and the calculated solids and 100 Pa of O2 can make it up; RPBE's is often many powers of ten above the others', and can give false etching), and the face keeps its structure. In a cycle, residues stay on top and block the face, and a solid that their chemical potentials favour is only noted. The precursor was also run by itself, on the steps that all its cycles on this face share, and once more with its metal's carbides, nitrides, oxides and phosphides free to grow and one atomic layer of the film within reach. Any carbon of its own can also become graphite, with no barrier, in a third such run, and in no other. In those three its own O, and its N except on a nitride, are crowded as its other fragments are. No other solid has a surface of its own, so the model can miss the growth of an oxide that ends a real window. The cycles ended sooner only where they repeated exactly, or were very slow to integrate. Any others are marked as still changing if their deposit varied by over 5% plus 0.005 atoms a nm² in the last 30, unless they swing. A swing's mean can depend on the time steps. The metal and each calculated compound of the film's two elements can grow, with no barrier to nucleation or to mixing, though a bare metal atom reaches a compound only through its pure solid, and one atomic layer of the earlier film can react in each cycle, or in the whole of a reactant's run by itself. Many windows rest on that depth. Si or B that nothing takes up stays adsorbed, so its dose limits itself by assumption. Bare foreign adatoms that are under 1e-20 a site name no solid, unless the face also holds islands of them, or bare carbon chains.", "crowding": "A fragment's binding weakens as in DFT's layers of it, or of one with the same two or more atoms other than H, and steeply beyond the densest, which a small cell can make too sharp for a large ligand. Any other, and NH3, is raised by the layer's spreading pressure times its van der Waals footprint, and if it's volatile by at most its binding. Any attraction in DFT's layers is left out, unless single atoms gather into islands. A gas with a calculated vapour pressure counts as volatile above 1e-4 Pa, a sharp switch that can itself start or stop the growth. Only this cycle's own layers lend their curves, so another cycle on this face may crowd the same fragment differently. A molecule that may lie on top of the layer takes almost no room, so one that evaporates slowly can pile up past a layer. A metal complex's saddle is raised as its reactants are, and any other by the mean of its two sides. There are no hydrogen bonds between unlike species, so NH3 and H2O are hindered too much. In 5678 of our rev-vdW-DF2 calculations of a fragment or a saddle in a layer of another, made after this rule was chosen, the mean rise was 0.52 eV, and 0.80 eV by this rule, whose mean error was 0.50 eV (77% of the rises' mean size). 40% of those layers were of O, CO, Cl or F, and 75% on pure metals. A full layer can jam, since a step's products need their whole size in it, which can give a false lack of growth. Growth can be very sensitive to those sizes: making one residue 7% smaller cut one cycle's a hundredfold, and giving fragments that differ only in H their own sizes, in place of one, moved some onsets by over 200 K, in several functionals alike. The model also assumes that H crowds only H, that bare metal atoms crowd only each other, that a co-reactant's own O, N, halogen, Si, B, Al or Zn species crowd only each other (but for O beside a halide or oxide precursor), and that all the rest crowd each other. In DFT's layers those groups do crowd each other. The assumption stands in for a real layer's defects and for reactions on top of it, so the groups' amounts can add up to more than a real face holds. One further run has a single group."}, "checks_against_measurements": ["This model missed our pass mark against published processes (70% of each outcome right, and temperatures within 50 K, better than guessing their median and 75% in order). So did an earlier version, whose cases guided its changes. It ran at its own doses, on flat faces, and is fitted to no case, but wasn't built blind to any. Growth counted, self-limited or not, at any temperature that the paper tried, unless one foreign solid stayed favoured. The figures are rev-vdW-DF2's. Its new cases are too few for a pass. Of 6 processes that grew the metal, it grew it in 3, but all of those are just old cases with one more dose. In 6 that grew an oxide or a nitride, it grew no metal, but nothing else either. For 7 precursors, its temperatures of decomposition were a mean 219 K from the published ones (42% of the absolute temperature; +162 K with its sign), or 120 K (23%; +40 K) if their carbon can become graphite, against 85 K for guessing their median. Many of the published ones are only upper bounds, and one is disputed. On the old cases, which are no test of the changes, it grew the metal in 19 of the 24 that did (RPBE in 4, and rev-vdW-DF2 in 2 if every adsorbate crowds every other), and wrongly in 3 of the 11 that didn't. It was off by 78 K (16%; +58 K) in 18 lowest reported temperatures of growth, against 47 K for guessing, and by 267 K (50%; +255 K) in 8 of decomposition, or 126 K (24%; +37 K) with graphite, against 86 K. Temperatures outside 50 to 650 °C count as those ends, and without graphite 9 of the 15 precursors didn't decompose below 650 °C. Most of the processes that grew the metal burn the ligands of Ru, Rh or Ir, and none confirms the model's growth from a chloride, or of a silicide or an aluminide.", "The model also missed our pass mark on published processes for Co, Cu, Ni, Pt, W and four nitrides, with no silicide or aluminide among them. They were listed beforehand, but the model was then changed after runs on closely related cycles, and a few weren't calculated. In rev-vdW-DF2 it grew the metal in 13 of 15 that did (7 if every adsorbate crowds every other, and 4 in RPBE), though two of those were only a Cu precursor's own decomposition. The count stayed at 13 until more of nitrogen's steps were added, which made it 14, but that came after these results had been seen, so the gain is no test. It grew the metal in just 2 of 12 more that had been set aside as poorer tests. It grew a conducting nitride in 2 of 10 that did, and only from 450 °C. Of 28 that gave an oxide, another nitride or nothing, it wrongly grew the conductor in 11 (4 with that crowding), and nothing in 14. With O₂ or O₃ as the only co-reactant, all 12 processes of Co, Cu, Ni and W really gave oxides, but it gave the metal in 7. It was off by a mean 122 K (23% of the absolute temperature; +89 K with its sign) in 11 lowest reported temperatures of growth, most of all on the nitrides, against 79 K for guessing their median. In 11 temperatures of decomposition, many only bounds and none on Cu or Ni, it was off by 264 K (51%; +264 K), or 135 K (26%; +84 K) with graphite, against 66 K. Those figures count as 650 °C the 2 that didn't grow below that, and the 7 that didn't decompose (1 with graphite).", "Against the tabulated enthalpies of 26 whole reactions of 12 precursors (halides, carbonyls and RuO₄), for each molecule of precursor, the mean absolute error was 1.57 eV (47% of the mean size) in rev-vdW-DF2, 1.59 (47%) in r²SCAN+rVV10, 1.94 (57%) in optB88-vdW and 1.76 (52%) in RPBE. Every one was too far uphill in every method, so the methods' spread doesn't show this error. VASP repeated three of them in all but RPBE, and was a further 0.05 to 0.36 eV uphill (2% to 13% of the error). In rev-vdW-DF2, 93 differences between them of over 0.3 eV (5.1 on average) were 15% off, and 95% had the right sign. So rev-vdW-DF2 missed our pass mark (0.5 eV and 15%). For 3 that burn two precursors' ligands, the mean absolute error was 5.53 eV (8.9% of the mean size) in rev-vdW-DF2, 4.46 (7.1%) in r²SCAN+rVV10, 5.67 (9.1%) in optB88-vdW and 4.88 (7.8%) in RPBE. So rev-vdW-DF2 missed our pass mark (the same).", "Against 15 barriers of small molecules on Ru, Rh, Ir and NiAl, derived from measurements (three are those of functionals that match molecular beams, one of them RPBE), the mean absolute error was 0.41 eV (46% of the mean size) in rev-vdW-DF2, 0.50 (55%) in r²SCAN+rVV10, 0.35 (39%) in optB88-vdW and 0.16 (18%) in RPBE. On average rev-vdW-DF2 put the 7 from the gas 0.56 eV (77%) too low, the 5 splittings on the surface 0.29 eV (31%) too low and the 3 recombinations 0.28 eV (22%) too high. In rev-vdW-DF2, 29 differences between them of over 0.2 eV (0.87 on average) were 58% off, and 86% had the right sign. So rev-vdW-DF2 missed our pass mark (0.2 eV and 25%, with differences under 50% off and 85% right in sign). RPBE met it. Trends between faces are barely tested. No measured case had a halogen, a precursor or a large ligand, or was on Mo or a silicide.", "Against 9 binding energies of H, O and small molecules on Ru, Rh and Ir, derived from measurements, the mean absolute error was 0.33 eV (29% of the mean size) in rev-vdW-DF2, 0.49 (43%) in r²SCAN+rVV10, 0.33 (29%) in optB88-vdW and 0.29 (25%) in RPBE. In rev-vdW-DF2, all of them were too strong. RPBE's error is mostly that of NH₃ and two alkanes, which it binds too weakly or not at all. In rev-vdW-DF2, 7 differences between them of over 0.2 eV (0.61 on average) were 25% off, and 100% had the right sign. So rev-vdW-DF2 missed our pass mark (0.2 eV and 25%, with differences under 50% off and 85% right in sign). Trends between faces are barely tested. No measured case had a halogen, a precursor or a large ligand, or was on Mo or a compound."], "this_network": {"fragments": 25, "steps": {"with a saddle": 28, "with no saddle on their lowest proposed path": 3, "with an estimated top": 1, "dropped, since a fragment of theirs falls apart by itself": 2}, "layers": 7}, "how_steps_are_given": "Each functional's list is the reaction energy and the barrier (electronic, in eV), and log10 of the rate constant per second at 200, 300 and 400 °C. All are for the bare face, and count from reactants that lie apart, so crowding changes them. A rate is the constant times each reactant's coverage, and a landing's is for one site at its dose's pressure. The bonds and the prefactor are rev-vdW-DF2's, and the prefactor goes with the electronic barrier at 300 °C. The lists of fastest steps rank only scissions, chosen transfers and desorption, and not additions or most other reverse steps, which may be faster.", "cycle": {"simulation": "rev-vdW-DF2's at 125 °C", "outcome": "self-limited growth; a dose converts or removes nearly all of the main solid within reach, so the amounts may depend on that assumed depth", "its last cycle's balance for each Co atom, to two figures, without traces but with side reactions, which an endless supply of gas can make huge": "0.43 [CoCl2]2(g) + 0.13 CoCl2(g) + 1.3 Si2H6(g) → CoSi2(s) + 0.49 SiCl4(g) + 3.8 H2(g)", "route": "One closed route along that cycle's net flows, for one unit of CoSi2. Others run beside it, so its net reaction needn't be the balance.", "net": {"reaction": "1/2 [CoCl2]2(g) + 5/4 Si2H6(g) → CoSi2(s) + 1/2 SiCl4(g) + 15/4 H2(g)", "electronic energy, and free energy at 200, 300 and 400 °C with each gas at 1 bar, in eV": {"rev-vdW-DF2": [-4.23, -5.24, -5.42, -5.61], "r²SCAN+rVV10": [-3.64, -4.65, -4.83, -5.01], "optB88-vdW": [-3.8, -4.81, -4.99, -5.17], "RPBE": [-3.18, -4.19, -4.37, -4.56]}, "agreement": "The functionals agree on the sign at 300 °C, where they differ by up to 1.05 eV, or 21% of its mean size.", "by_other_methods": {"about": "Enthalpy at 298 K, partly from measurement. The gases and the solid's free atoms are in each method, in Gaussians, with rev-vdW-DF2's vibrations. The atoms condense by their elements' measured enthalpies of sublimation (CRC Handbook, 2000), and a compound forms from its elements in rev-vdW-DF2. It has no spin–orbit coupling, whose lowering of a heavy atom would put deposition further downhill. No rate or simulation uses it. Against the tabulated enthalpies of 12 reductions of gaseous halides and oxides by H₂, the mean absolute error was 0.46 eV (20% of the mean size) in ωB97M-V, 0.55 (23%) in ωB97M(2) and 0.35 (15%) in CCSD(T). So ωB97M-V missed our pass mark (0.5 eV and 15%). On the 26 reactions by which the slabs' methods were checked, the mean absolute error was 0.72 eV (21% of the mean size) in ωB97M-V, 0.85 (25%) in ωB97M(2) and 0.32 (9.4%) in CCSD(T). On the 3 that burn ligands, the mean absolute error was 1.68 eV (2.7% of the mean size) in ωB97M-V, 1.68 (2.7%) in ωB97M(2) and 0.32 (2.1%) in CCSD(T) (on the 1 that gave a value). No scored case had Rh or Ir. The double hybrid ωB97M(2) can break down on Ni and Co complexes: it gives 4.0 eV for Ni(CO)4 → Ni + 4 CO, over twice CCSD(T)'s 1.9. No scored case had Co.", "enthalpy_at_25_°C_eV": {"ωB97M-V": -3.82, "ωB97M(2)": -3.75}}}, "doses": [{"dose": "CoCl2", "sum": "1/2 [CoCl2]2(g) + Si* → 1/2 Co2Si(s) + 1/2 SiCl4(g)", "steps": [{"step": "[CoCl2]2(g) → 2 CoCl2*", "times": "1/2", "rev-vdW-DF2": [-5.48, 0.0, 3.7, 3.6, 3.3], "r²SCAN+rVV10": [-4.46, 0.0, 3.7, 3.5, 2.7], "optB88-vdW": [-5.31, 0.0, 3.7, 3.6, 3.1], "RPBE": [-3.5, 0.0, 3.1, 1.4, 0.1]}, {"step": "CoCl2* → CoCl* + Cl*", "rev-vdW-DF2": [-0.86, 0.24, 11.1, 11.6, 11.9], "r²SCAN+rVV10": [-1.0, 0.1, 12.6, 12.8, 12.9], "optB88-vdW": [-0.68, 0.35, 10.0, 10.6, 11.1], "RPBE": [-0.76, 0.34, 10.1, 10.7, 11.2], "bonds_at_the_saddle": "Co–Cl 2.44 Å", "log10_prefactor": 13.7}, {"step": "CoCl* → Co* + Cl*", "rev-vdW-DF2": [-0.51, 0.05, 11.8, 11.8, 11.9], "r²SCAN+rVV10": [-0.54, 0.11, 11.1, 11.3, 11.4], "optB88-vdW": [-0.54, 0.0, 12.3, 12.3, 12.3], "RPBE": [-0.55, 0.0, 12.5, 12.5, 12.4], "bonds_at_the_saddle": "Co–Cl 2.80 Å", "log10_prefactor": 12.3}, {"step": "Co* → Co(s)", "reaction_energy_eV": {"rev-vdW-DF2": 1.18, "r²SCAN+rVV10": 1.08, "optB88-vdW": 1.07, "RPBE": 1.26}}, {"step": "1/2 Co(s) + Si* → 1/2 CoSi2(s)", "times": "2", "reaction_energy_eV": {"rev-vdW-DF2": -0.68, "r²SCAN+rVV10": -0.55, "optB88-vdW": -0.61, "RPBE": -0.56}}, {"step": "CoSi2(s) → CoSi(s) + Si*", "reaction_energy_eV": {"rev-vdW-DF2": 0.18, "r²SCAN+rVV10": 0.16, "optB88-vdW": 0.19, "RPBE": 0.08}}, {"step": "2 CoSi(s) → Co2Si(s) + Si*", "times": "1/2", "reaction_energy_eV": {"rev-vdW-DF2": 1.03, "r²SCAN+rVV10": 0.91, "optB88-vdW": 0.87, "RPBE": 0.94}}, {"step": "Cl* + Si* → SiCl*", "times": "1/2", "rev-vdW-DF2": [-0.43, 0.52, 7.6, 8.6, 9.2], "r²SCAN+rVV10": [-0.47, 0.76, 5.0, 6.4, 7.4], "optB88-vdW": [-0.31, 0.54, 7.4, 8.4, 9.1], "RPBE": [-0.6, 0.61, 6.7, 7.8, 8.6], "bonds_at_the_saddle": "Si–Cl 2.77 Å", "log10_prefactor": 13.1}, {"step": "SiCl* + Cl* → SiCl2*", "times": "1/2", "rev-vdW-DF2": [0.48, 0.82, 4.3, 5.8, 6.9], "r²SCAN+rVV10": [0.7, 1.01, 2.3, 4.2, 5.5], "optB88-vdW": [0.32, 0.79, 4.6, 6.1, 7.1], "RPBE": [0.48, 0.82, 4.3, 5.8, 6.9], "bonds_at_the_saddle": "Si–Cl 2.61 Å", "log10_prefactor": 13.1}, {"step": "SiCl2* + Cl* → SiCl3*", "times": "1/2", "rev-vdW-DF2": [0.01, 0.16, 10.7, 11.0, 11.2], "r²SCAN+rVV10": [0.1, 0.22, 10.1, 10.5, 10.8], "optB88-vdW": [0.0, 0.18, 10.6, 10.9, 11.1], "RPBE": [-0.01, 0.16, 10.8, 11.1, 11.3], "bonds_at_the_saddle": "Cl–Si 2.56 Å", "log10_prefactor": 12.5}, {"step": "SiCl3* + Cl* → SiCl4*", "times": "1/2", "rev-vdW-DF2": [0.99, 1.46, -3.2, -0.5, 1.4], "r²SCAN+rVV10": [1.09, 1.69, -5.7, -2.5, -0.3], "optB88-vdW": [0.89, 1.39, -2.5, 0.1, 1.9], "RPBE": [0.53, 1.34, -1.9, 0.6, 2.3], "bonds_at_the_saddle": "Si–Cl 2.06 Å", "log10_prefactor": 12.3}, {"step": "SiCl4* → SiCl4(g)", "times": "1/2", "rev-vdW-DF2": [0.42, 0.42, 11.8, 12.4, 12.7], "r²SCAN+rVV10": [0.51, 0.51, 10.9, 11.6, 12.1], "optB88-vdW": [0.53, 0.53, 10.6, 11.4, 11.9], "RPBE": [-0.26, 0.0, 13.0, 13.1, 13.1], "log10_prefactor": 16.1}]}, {"dose": "Si2H6", "sum": "1/2 Co2Si(s) + 5/4 Si2H6(g) → CoSi2(s) + 15/4 H2(g) + Si*", "steps": [{"step": "Si2H6(g) → 2 SiH2* + 2 H*", "times": "5/4", "note": "No minimum was found for Si2H6*, whose pieces stand for it.", "rev-vdW-DF2": [-2.1, 0.0, 5.0, 5.0, 4.9], "r²SCAN+rVV10": [-2.85, 0.0, 5.0, 5.0, 4.9], "optB88-vdW": [-1.72, 0.0, 5.0, 5.0, 4.9], "RPBE": [-1.16, 0.0, 5.0, 5.0, 4.9]}, {"step": "SiH2* → SiH* + H*", "times": "5/2", "rev-vdW-DF2": [-0.36, 0.02, 12.9, 12.9, 12.9], "r²SCAN+rVV10": [-0.53, 0.0, 13.0, 13.1, 13.1], "optB88-vdW": [-0.28, 0.09, 12.2, 12.3, 12.4], "RPBE": [-0.4, 0.0, 13.0, 13.1, 13.1], "bonds_at_the_saddle": "Si–H 2.02 Å", "log10_prefactor": 13.1}, {"step": "SiH* → Si* + H*", "times": "5/2", "rev-vdW-DF2": [0.36, 0.63, 7.0, 8.1, 8.9], "r²SCAN+rVV10": [0.41, 0.77, 5.5, 6.9, 7.9], "optB88-vdW": [0.27, 0.56, 7.8, 8.8, 9.5], "RPBE": [0.41, 0.68, 6.4, 7.7, 8.5], "bonds_at_the_saddle": "Si–H 2.20 Å", "log10_prefactor": 13.7}, {"step": "Co2Si(s) + Si* → 2 CoSi(s)", "times": "1/2", "reaction_energy_eV": {"rev-vdW-DF2": -1.03, "r²SCAN+rVV10": -0.91, "optB88-vdW": -0.87, "RPBE": -0.94}}, {"step": "CoSi(s) + Si* → CoSi2(s)", "reaction_energy_eV": {"rev-vdW-DF2": -0.18, "r²SCAN+rVV10": -0.16, "optB88-vdW": -0.19, "RPBE": -0.08}}, {"step": "2 H* → H2*", "times": "15/4", "rev-vdW-DF2": [0.13, 0.34, 10.7, 11.4, 11.8], "r²SCAN+rVV10": [0.29, 0.49, 9.2, 10.1, 10.7], "optB88-vdW": [0.09, 0.34, 10.7, 11.4, 11.8], "RPBE": [0.07, 0.31, 11.1, 11.7, 12.1], "bonds_at_the_saddle": "H–H 1.38 Å", "log10_prefactor": 14.4}, {"step": "H2* → H2(g)", "times": "15/4", "rev-vdW-DF2": [0.39, 0.39, 11.3, 11.8, 12.2], "r²SCAN+rVV10": [0.52, 0.52, 9.9, 10.7, 11.2], "optB88-vdW": [0.36, 0.36, 11.6, 12.1, 12.4], "RPBE": [0.22, 0.22, 13.0, 13.1, 13.1], "log10_prefactor": 15.3}]}]}, "competing_reactions": {"fastest_steps_of_each_reactant_and_ligand": {"CoCl2*": [{"step": "CoCl2* → CoCl* + Cl*", "values": "as above"}, {"step": "CoCl2* + Si* → CoCl* + SiCl*", "note": "Its top is the highest of several saddles.", "rev-vdW-DF2": [-1.29, 0.44, 8.3, 9.1, 9.6], "r²SCAN+rVV10": [-1.47, 0.61, 6.4, 7.5, 8.3], "optB88-vdW": [-1.0, 0.42, 8.5, 9.2, 9.8], "RPBE": [-1.36, 0.44, 8.2, 9.0, 9.6], "bonds_at_the_saddle": "Co–Cl 2.17 Å, Cl–Si 2.92 Å", "log10_prefactor": 12.9}, {"step": "CoCl2* + SiH3* → CoCl* + SiH3Cl*", "note": "In DFT further bonds parted beyond its top.", "rev-vdW-DF2": [0.08, 1.06, 2.0, 3.9, 5.3], "r²SCAN+rVV10": [0.18, 0.87, 4.0, 5.6, 6.7], "optB88-vdW": [0.13, 1.04, 2.2, 4.1, 5.5], "RPBE": [0.0, 1.02, 2.4, 4.3, 5.6], "bonds_at_the_saddle": "Co–Cl 4.35 Å, Cl–Si 2.62 Å", "log10_prefactor": 13.3}, {"step": "CoCl2* → CoCl2(g)", "rev-vdW-DF2": [3.52, 3.52, -18.9, -12.5, -8.1], "r²SCAN+rVV10": [2.94, 2.94, -12.7, -7.4, -3.7], "optB88-vdW": [3.4, 3.4, -17.6, -11.5, -7.2], "RPBE": [2.27, 2.27, -5.7, -1.6, 1.2], "log10_prefactor": 18.4}]}, "the_precursor_alone": {"about": "One dose and purge of the precursor on the clean face at 400 °C, in rev-vdW-DF2's simulation.", "gases_given_off_less_taken_up_per_nm2": {"CoCl2(g)": -14, "Cl2(g)": 14, "[CoCl2]2(g)": -11, "SiCl4(g)": 9.7, "SiCl2(g)": 0.32}, "left_on_each_nm2": {"Co*": 5.0, "CoCl*": 4.9, "Cl*": 0.1}, "doubt": "For its gases to leave at 400 °C, the model's crowding has to weaken their binding: Cl2's by at least 1.6 eV. On a real face they may stay, or react in another way.", "one_of_its_routes": "CoCl2(g) → Co(s) + Cl2(g)", "steps": [{"step": "CoCl2(g) → CoCl2*", "rev-vdW-DF2": [-3.52, 0.0, 1.3, 2.7, 3.5], "r²SCAN+rVV10": [-2.94, 0.0, 2.1, 3.2, 3.7], "optB88-vdW": [-3.4, 0.0, 1.7, 3.0, 3.6], "RPBE": [-2.27, 0.0, 3.7, 3.8, 3.8]}, {"step": "CoCl2* → CoCl* + Cl*", "values": "as above"}, {"step": "CoCl* → Co* + Cl*", "values": "as above"}, {"step": "2 Cl* → Cl2(g)", "note": "No minimum was found for Cl2*, whose pieces stand for it.", "rev-vdW-DF2": [3.93, 3.93, -25.5, -18.3, -13.3], "r²SCAN+rVV10": [4.42, 4.42, -30.7, -22.6, -17.0], "optB88-vdW": [3.95, 3.95, -25.8, -18.6, -13.5], "RPBE": [3.21, 3.21, -17.9, -12.1, -8.0], "log10_prefactor": 16.2}, {"step": "Co* → Co(s)", "values": "as above"}]}, "by_thermodynamics": {"about": "Each reactant's most favourable overall reaction by itself or with the film, whatever its rate, among the calculated solids and this network's gases, by rev-vdW-DF2's free energy at 300 °C.", "CoCl2": {"reaction": "3 CoSi2(s) + [CoCl2]2(g) → 5 CoSi(s) + SiCl4(g)", "electronic energy, and free energy at 200, 300 and 400 °C with each gas at 1 bar, in eV": {"rev-vdW-DF2": [-6.18, -5.7, -5.6, -5.5], "r²SCAN+rVV10": [-4.84, -4.35, -4.26, -4.16], "optB88-vdW": [-5.68, -5.19, -5.1, -5.0], "RPBE": [-5.32, -4.83, -4.74, -4.64]}, "agreement": "The functionals agree on the sign at 300 °C, where they differ by up to 1.34 eV, or 27% of its mean size."}, "Si2H6": {"reaction": "Si2H6(g) → 2 Si(s) + 3 H2(g)", "electronic energy, and free energy at 200, 300 and 400 °C with each gas at 1 bar, in eV": {"rev-vdW-DF2": [-0.58, -1.56, -1.74, -1.92], "r²SCAN+rVV10": [-0.48, -1.46, -1.64, -1.82], "optB88-vdW": [-0.52, -1.49, -1.67, -1.86], "RPBE": [-0.12, -1.1, -1.28, -1.46]}, "agreement": "The functionals agree on the sign at 300 °C, where they differ by up to 0.46 eV, or 29% of its mean size."}}, "decomposition_in_the_gas": {"method": "Single points in Gaussian bases in our DFT code, on PBE0-D3(BJ) structures, for the single steps that a search with the learned potential OrbMol-v2 found likeliest. Saddles have transition-state theory's rates, and bonds that break without one a ceiling, from rejoining at every collision. The rates are for 10 Pa of the vapour in 100 Pa of N2, and are forward ones alone, so less is lost where the products rejoin. Surfaces, chains and routes of several steps aren't counted, and can be far faster. Against 5 measured rates of silanes' and aluminium alkyls' eliminations at high pressure, the rates were off by a mean factor of 18.1 in ωB97M-V, 19.8 in PBE0-D3(BJ) and 86.0 in r²SCAN-D4. As free-energy barriers, in ωB97M-V, 8 differences between them of over 0.2 eV (0.68 on average) were 29% off, and 100% had the right sign. So ωB97M-V missed our pass mark (tenfold, with differences under 50% off and 85% right in sign). No transition metal's rate was checked, nor the slowing at low pressure. These rates aren't in the simulation.", "CoCl2": {"fastest_at_400_°C": "CoCl2 → CoCl + Cl", "doubts": ["The splitting of Co2Cl4 isn't counted as decomposition. In ωB97M-V, under 0.1% of the formula units in 10 Pa are single CoCl2 at 100 °C, and 99.2% at 400 °C. The total lacks their reactions with each other, and the oligomers' own channels."], "log10 of a ceiling on the calculated channels' forward rate per second at 200, 300 and 400 °C": {"ωB97M-V": [-34.8, -26.1, -20.5], "PBE0-D3(BJ)": [-35.9, -26.8, -21.1], "r²SCAN-D4": [-36.8, -27.6, -21.7], "ωB97M(2)": [-34.3, -25.6, -20.1], "CCSD(T)": [-36.7, -27.6, -21.9]}}, "Si2H6": {"fastest_at_400_°C": "Si2H6 → SiH4 + SiH2", "doubts": ["Some of these results are doubtful; see the notes after them."], "log10 of the calculated channels' forward rate per second at 200, 300 and 400 °C": {"ωB97M-V": [-7.6, -3.8, -1.2], "PBE0-D3(BJ)": [-9.8, -5.4, -2.5], "r²SCAN-D4": [-9.9, -5.5, -2.6], "ωB97M(2)": [-8.0, -4.1, -1.5], "CCSD(T)": [-8.0, -4.1, -1.5]}, "notes_on_the_results": {"doubts": ["This molecule is one of the check's. At 327 °C and high pressure, ωB97M-V's rate for single molecules is 25 times too fast."]}}}}, "simulated_growth": {"about": "Simulated every 25 °C. Growth is the metal's atoms a nm² in the last cycle, and counts from 0.15. It's unlimited, as in chemical vapour deposition, if it's over 30 or if a dose of the precursor by itself still deposits over a quarter as much after 200 to 1,900 s of it, on the shared steps, which lack any traps or routes that this cycle's add. That deposit may then still be changing, by tenfold or more. What one reactant deposits otherwise is named at about that share, and etching is a net loss of the metal. Such rates assume an endless supply of gas. Self-limited growth needn't be saturated, since the cycle may clear the residues that stop a reactant by itself. A window is where growth is self-limited, the metal's share of the deposit is within 9 at.% of the film's, the precursor doesn't go on depositing with its residues, and no foreign solid is named. One is named only if it's favoured at the end of every dose (in unlimited growth, of the precursor's), among the elements and the incomplete set of compounds, nearly all binary, that were calculated. The face also has to hold over one atom a nm² of each of its foreign elements, even if only in whole ligands, so a solid may be favoured within a window too. Of several, the one that gains most for each of its atoms is named, though another may be more stable. All four functionals put every checked deposition from a halide, a carbonyl or RuO4 too far uphill, by about half of its enthalpy's mean size, so a lack of growth, or etching, may be false even where they agree.", "doubt": "For this halide the functionals may err downhill. rev-vdW-DF2's enthalpy of 1/2 [CoCl2]2(g) → Co(s) + Cl2(g) at 25 °C is 0.99 eV, 40% under ωB97M-V's 1.66 (which uses the metal's measured sublimation), and optB88-vdW's is near it. So their growth, above all by the precursor alone, may be false or begin too cold. Any metal from the precursor by itself grows at this compound face's rates, though it would soon cover the face, so such growth may be false. In rev-vdW-DF2 CoCl2's dose is over 10,000 times its vapour pressure at 50 to 225 °C, so it would probably just condense there. The model doesn't let it, so any growth there may be false. In rev-vdW-DF2 at 50 to 400 °C a dose converts or removes nearly all of the main solid in the one layer within reach, so with a deeper reach it might go on. Whether rev-vdW-DF2 has a window rests on which adsorbates are assumed to crowd each other.", "rev-vdW-DF2": {"outcomes": {"50 to 175 °C": "self-limited growth; a dose converts or removes nearly all of the main solid within reach, so the amounts may depend on that assumed depth", "200 to 275 °C": "unlimited growth, with solid CoCl2 favoured; a dose converts or removes nearly all of the main solid within reach, so the amounts may depend on that assumed depth", "300 to 650 °C": "unlimited growth; a dose converts or removes nearly all of the main solid within reach, so the amounts may depend on that assumed depth"}, "°C": [100, 150, 200, 250, 300, 350, 400], "Co in a cycle": [22, 24, 37, 49, 49, 52, 61], "Si in a cycle": [43, 48, 74, 99, 98, 100, 120], "Co from the precursor alone": [0.0058, 0, 0.02, 0.19, 1.2, 5.0, 14]}, "r²SCAN+rVV10": {"outcomes": {"50 to 225 °C": "self-limited growth; a dose converts or removes nearly all of the main solid within reach, so the amounts may depend on that assumed depth", "250 to 275 °C": "unlimited growth, with solid CoCl2 favoured; a dose converts or removes nearly all of the main solid within reach, so the amounts may depend on that assumed depth", "300 to 650 °C": "unlimited growth; a dose converts or removes nearly all of the main solid within reach, so the amounts may depend on that assumed depth"}, "°C": [100, 150, 200, 250, 300, 350, 400], "Co in a cycle": [15, 16, 20, 46, 50, 51, 49], "Si in a cycle": [30, 33, 41, 92, 100, 100, 98], "Co from the precursor alone": [0, 0.008, 0, 0, 0, 0, 0]}, "optB88-vdW": {"outcomes": {"50 to 125 °C": "self-limited growth; a dose converts or removes nearly all of the main solid within reach, so the amounts may depend on that assumed depth", "150 to 275 °C": "unlimited growth, with solid CoCl2 favoured; a dose converts or removes nearly all of the main solid within reach, so the amounts may depend on that assumed depth", "300 to 650 °C": "unlimited growth; a dose converts or removes nearly all of the main solid within reach, so the amounts may depend on that assumed depth"}, "°C": [100, 150, 200, 250, 300, 350, 400], "Co in a cycle": [23, 36, 51, 48, 47, 47, 47], "Si in a cycle": [45, 72, 100, 97, 94, 94, 93], "Co from the precursor alone": [0, 0, 0, 0.0095, 0.072, 0.36, 1.1]}, "RPBE": {"outcomes": {"50 to 650 °C": "self-limited growth; a dose converts or removes nearly all of the main solid within reach, so the amounts may depend on that assumed depth"}, "°C": [100, 150, 200, 250, 300, 350, 400], "Co in a cycle": [17, 18, 18, 22, 21, 22, 27], "Si in a cycle": [34, 36, 35, 44, 42, 44, 55], "Co from the precursor alone": [0, 0, 0, 0.024, 0, 0, 0]}, "rev-vdW-DF2, if every adsorbate crowds every other": {"50 to 125 °C": "no growth of CoSi2, with solid CoCl2 favoured", "150 to 225 °C": "no growth of CoSi2", "250 to 275 °C": "unlimited growth, off the film's composition, with solid CoCl2 favoured", "300 to 650 °C": "unlimited growth, off the film's composition"}, "rev-vdW-DF2, if a metal atom can join or leave the film with one halogen, as at a kink": {"50 to 175 °C": "self-limited growth; a dose converts or removes nearly all of the main solid within reach, so the amounts may depend on that assumed depth", "200 to 275 °C": "unlimited growth, with solid CoCl2 favoured; a dose converts or removes nearly all of the main solid within reach, so the amounts may depend on that assumed depth", "300 to 650 °C": "unlimited growth; a dose converts or removes nearly all of the main solid within reach, so the amounts may depend on that assumed depth"}}, "one_simulated_cycle": {"about": "Cycle 100 of rev-vdW-DF2's simulation at 125 °C, on each nm². Only the largest amounts are given.", "doses": [{"dose": "CoCl2", "gases_given_off_less_taken_up": {"SiCl4(g)": 11, "[CoCl2]2(g)": -9.8, "CoCl2(g)": -2.9, "SiCl2(g)": 0.43}, "left_after_its_purge": {"Cl*": 8.9, "Co*": 5.0, "CoCl*": 0.51}, "change_in_solids": {"Co2Si(s)": 12, "CoSi2(s)": -5.0, "Co(s)": 0.47}}, {"dose": "Si2H6", "gases_given_off_less_taken_up": {"H2(g)": 85, "Si2H6(g)": -28, "SiCl2(g)": 0.09}, "left_after_its_purge": {"Si*": 11, "Cl*": 6.6, "SiCl*": 2.6, "Co*": 2.0}, "change_in_solids": {"CoSi2(s)": 28, "Co2Si(s)": -12, "Co(s)": -0.47}}]}, "simulated_window_up_to_400_°C": {"rev-vdW-DF2": "50 to 175 °C", "r²SCAN+rVV10": "50 to 225 °C", "optB88-vdW": "50 to 125 °C", "RPBE": "50 to 400 °C", "agreement": "All have one, and share 50 to 125 °C.", "rev-vdW-DF2, if every adsorbate crowds every other": "none", "rev-vdW-DF2, if a metal atom can join or leave the film with one halogen, as at a kink": "50 to 175 °C", "caveat": "Within rev-vdW-DF2's window, a long dose of the precursor by itself favours solid CoCl2. So it would condense at this pressure.", "solids_within_a_cycle": "At 125 °C rev-vdW-DF2 favours solid CoCl2 after CoCl2, by 0.15 eV an atom. The model keeps such atoms on top, for another dose to remove, so a real film may be less pure, or that solid."}}